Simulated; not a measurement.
{"property": "formation energy and charge levels of a defect in a 2D semiconductor or insulator", "host": "monolayer PtS₂ (1T)", "formula": "PtS2", "defect": "Br on a site of S", "symbol": "Br_S", "series": ["Atoms on a site of S, in monolayer PtS₂, with what is put in changing", "Monolayers with Br on the site of an anion, with the host changing"], "method": "Plane-wave PAW DFT in our DFT code, on a free-standing monolayer that repeats only in its plane, with no symmetry and no vibrations. r²SCAN+rVV10 made 81 rough relaxations in a cell of 36 sites at one k-point, from different sites, remade bonds, random moves and net spins, and from the lowest neutral shapes among 120 relaxations in the learned potential PET-MAD and in another. r²SCAN+rVV10 relaxed the lowest few at each charge in the main cell of 75 sites at Γ, and HSE06, which has no dispersion here, relaxed the lowest few of those, and each charge's shape at the next. r²SCAN+rVV10 also tried HSE06's lowest. rev-vdW-DF2 relaxed only r²SCAN+rVV10's lowest, or failing that HSE06's. Each of these three functionals has its own lattice, which is held. Forces were brought under 0.025 eV/Å. The charges from −2 to +2 were tried. The screened hybrid is a single point on HSE06's structure. It is r²SCAN with a share of exact exchange that follows the sheet's calculated screening, from 7% at short range to 100% at long range. Spin–orbit coupling is only in the values that name it, which are single points with any moment along the normal. Each listed charge's lowest state in the main cell was tested by our DFT code's search for lower electronic states. A charged cell is corrected to a lone defect by our own form of the dielectric-slab correction (after Komsa and others, Phys. Rev. X 4, 031044), with r²SCAN+rVV10's static polarisabilities and the far atoms' potentials. VASP 6.6.1 repeated r²SCAN+rVV10's structures as single points.", "lab_check_and_known_error": "This kind missed its lab check for levels, sites and ionisation energies, and passed it for the type of doping. The levels were measured by tunnelling in Mo and W dichalcogenides on substrates, while these sheets are free, and are themselves uncertain by 0.1 to 0.35 eV. With spin–orbit shifts added, HSE06's one-electron levels missed 21 measured depths by 0.30 eV on average (14% of the gap, against a mark of 10%), mostly by being shallower, and ordered 87% of clearly different pairs rightly. Its charge transition levels missed 12 by 0.29 eV (15%), the screened hybrid's by 0.27 (14%), and both ordered only 55% rightly. HSE06 had the measured type of doping in 24 of 26 cases, and the site, shape or spin in 10 of 14, some of them measured on thicker crystals, and two hosts' ionisation energies missed by 3% on average. Before doubtful measurements were set aside those were 25 of 29, 10 of 15 and, for three hosts, 6%. No formation energy was checked against a measurement. In r²SCAN+rVV10, and mostly in Mo and W dichalcogenides, a cell about twice as large moved formation energies and levels by 0.02 eV on average (under 1% of the mean energy or gap), though a shallow carrier's can move by 0.2. In that functional VASP repeated 49 formation energies to 0.02 eV on average (0.7% of their mean size), and 99 levels to under 0.01 eV (0.3% of the gap). In 59 cases from across this kind, a search with three times the starts found an HSE06 state that was over 0.1 eV lower (4% of a typical gap) at 10 of 195 charges, by up to 0.85 eV, though at none in a Mo or W dichalcogenide.", "definitions": "A defect counts as named while its guests stay near their sites and no other atom leaves its own by most of a bond. Other defects of the same atoms, such as swaps, weren't searched in full. Charge transition levels are thermodynamic, between the lowest shapes and spins found at each charge, and include the weakly screened energy of charging a sheet in vacuum. Of the band gaps, only the screened hybrid's and G₀W₀'s have that energy too, so a level just beyond another method's edge (a negative depth) can be inside a free sheet's gap. The screened hybrid's depths can be a few tenths of an eV too large, as its gap is mostly wider than G₀W₀'s and lacks spin–orbit coupling. A substrate or a dielectric would narrow the gap, and make donors and acceptors shallower. A carrier spreads over the cell if its mean weight on the outer half of the atoms is over 60% of that on all. A charge that is only such a carrier isn't counted, and a method that doesn't hold a charge has no value for its levels. A defect that is positive at mid-gap acts as a donor, and one that is negative as an acceptor, while a neutral one may still be a deep trap. There two charges are given where a level lies within 0.1 eV, and a neutral defect's spread carrier counts as given up. The screening length is 2π times the in-plane polarisability. One-electron levels are Kohn–Sham eigenvalues above that method's valence band, aligned by the far atoms with no charge correction. They're among the ten bands on either side of the last filled one, less those that spread over the cell. Without spin or spin–orbit coupling each holds two electrons. HSE06's solid reservoirs have r²SCAN+rVV10's cells, which are scaled to its own minimum unless they hold layers, chains or molecules. In a limit that is rich in one of the host's elements, the monolayer sets the other's, and no further compound is considered. A method in which the monolayer is unstable against its elements has no such limits. Heights count from the bent sheet, and nearest atoms are in Å from the defect's middle, with z along the normal. Moments are Hirshfeld's. A small v is a vacancy.", "notes": ["HSE06 suits metals poorly, so its formation energies that rest on metallic Pt are less sure, though the levels don't rest on that. In HSE06, r²SCAN+rVV10 and rev-vdW-DF2 that metal has a cohesion of about 4.9, 6.1 and 5.9 eV an atom.", "Br_S(-1) has another spin within 0.05 eV in HSE06, so its spin is undecided.", "At the charge +2, r²SCAN+rVV10 didn't hold a further hole at the defect.", "In HSE06 the level to the charge -2 lies well inside the conduction band, and isn't listed."], "host_values": {"lattice_constants_Å": {"HSE06": [3.525], "r²SCAN+rVV10": [3.524], "rev-vdW-DF2": [3.551]}, "bonds_in_HSE06_Å": {"Pt–S": [2.38]}, "band_gap_eV": {"HSE06": 2.69, "screened hybrid": 3.16, "r²SCAN+rVV10": 2.06, "rev-vdW-DF2": 1.76, "r²SCAN+rVV10 with spin–orbit coupling": 2.02, "G₀W₀ from r²SCAN, on HSE06's structure": 3.03}, "valence_band_from_the_vacuum_eV": {"HSE06": -7.02, "screened hybrid": -7.26, "r²SCAN+rVV10": -6.68, "rev-vdW-DF2": -6.56, "r²SCAN+rVV10 with spin–orbit coupling": -6.6}, "static_screening_length_in_r²SCAN+rVV10_Å": 37.1, "carriers_trapped_by_the_perfect_sheet": {"about": "In the same cells and methods, the sheet with no defect was searched for a pair of holes or of electrons that traps itself, from joined atoms and broken bonds, and in HSE06 for a single carrier, from a few distortions. A positive depth means that they are lower trapped than in the band, and a negative one that the state is metastable. No barrier to trapping was calculated, and none of this was checked against a measurement.", "states": [{"carriers": "an electron", "structure_in_HSE06": "No bond is made or broken. The largest moment is 0.37 μB, on Pt.", "transition": "(0/-1)", "below_the_conduction_band_eV": {"HSE06": -0.29, "screened hybrid": 0.0}}, {"carriers": "a hole", "structure_in_HSE06": "No bond is made or broken. The largest moment is 0.27 μB, on S.", "transition": "(+1/0)", "above_the_valence_band_eV": {"HSE06": -0.38}}]}, "formation_energy_eV_per_formula_unit": {"HSE06": -1.43, "r²SCAN+rVV10": -1.1, "rev-vdW-DF2": -0.99}}, "formation_energy_when_neutral_eV": {"from solid Br (Cmce) and α-S": {"HSE06": 0.9, "r²SCAN+rVV10": 0.93, "rev-vdW-DF2": 0.98, "r²SCAN+rVV10 in VASP": 0.93}, "on the two limits": "They are lower bounds, since a guest's own compounds with the host's elements may form first, which can raise them by several eV.", "Pt-rich, with Br from solid Br (Cmce)": {"HSE06": 0.19, "r²SCAN+rVV10": 0.38, "rev-vdW-DF2": 0.49}, "S-rich, with Br from solid Br (Cmce)": {"HSE06": 0.9, "r²SCAN+rVV10": 0.93, "rev-vdW-DF2": 0.98}}, "charge_with_the_Fermi_level_at_mid_gap": {"HSE06": "+1 or 0", "screened hybrid": "+1 or 0", "r²SCAN+rVV10": "+1 or 0", "rev-vdW-DF2": "+1 or 0"}, "charges_stable_within_the_gap": {"HSE06": [1, 0, -1], "screened hybrid": [1, 0, -1]}, "charge_transition_levels": [{"transition": "(+1/0)", "from_the_vacuum_eV": {"HSE06": -5.66, "screened hybrid": -5.69, "r²SCAN+rVV10": -5.64, "rev-vdW-DF2": -5.65, "r²SCAN+rVV10 with spin–orbit coupling": -5.63, "r²SCAN+rVV10 in VASP": -5.66}, "above_the_valence_band_eV": {"HSE06": 1.36, "screened hybrid": 1.58, "r²SCAN+rVV10": 1.04, "rev-vdW-DF2": 0.91, "r²SCAN+rVV10 with spin–orbit coupling": 0.97}, "below_the_conduction_band_eV": {"HSE06": 1.33, "screened hybrid": 1.58, "r²SCAN+rVV10": 1.02, "rev-vdW-DF2": 0.85, "r²SCAN+rVV10 with spin–orbit coupling": 1.05}}, {"transition": "(0/-1)", "from_the_vacuum_eV": {"HSE06": -4.63, "screened hybrid": -4.67, "r²SCAN+rVV10": -4.63, "rev-vdW-DF2": -4.66, "r²SCAN+rVV10 with spin–orbit coupling": -4.61, "r²SCAN+rVV10 in VASP": -4.64}, "above_the_valence_band_eV": {"HSE06": 2.39, "screened hybrid": 2.59, "r²SCAN+rVV10": 2.05, "rev-vdW-DF2": 1.91, "r²SCAN+rVV10 with spin–orbit coupling": 1.99}, "below_the_conduction_band_eV": {"HSE06": 0.3, "screened hybrid": 0.57, "r²SCAN+rVV10": 0.01, "rev-vdW-DF2": -0.15, "r²SCAN+rVV10 with spin–orbit coupling": 0.03}}], "agreement_of_the_methods": "HSE06, r²SCAN+rVV10 and rev-vdW-DF2 agree on the sign of the formation energy from the elements, and span 0.08 eV, or 8% of the largest. HSE06, screened hybrid, r²SCAN+rVV10 and rev-vdW-DF2 agree on its charge at mid-gap, though a level lies close to there. From the vacuum, the 4 functionals' (+1/0) levels span 0.05 eV, or 2% of HSE06's gap. From the vacuum, the 4 functionals' (0/-1) levels span 0.04 eV, or 1% of HSE06's gap.", "states": [{"charge": 1, "method": "HSE06", "net_spin_μB": 0, "structure": "One Br lies 0.38 Å outwards from a site of S, with 3 Pt at 2.61 Å.", "Bader_charges_e": ["Br -0.17"], "one_electron_levels_in_the_gap_eV": {"HSE06": ["2.41 (×3): empty, 50% on S, 40% on Pt, 9% on Br"], "r²SCAN+rVV10 with spin–orbit coupling": ["1.57 (×2): empty", "1.71 (×4): empty"]}, "charge_correction_eV": 0.81, "nearest_atoms": ["Br 0.00 0.00 1.69", "Pt 0.00 -2.07 0.11", "Pt -1.79 1.04 0.11", "Pt 1.80 1.04 0.11", "S 0.00 2.02 -1.11", "S 1.75 -1.01 -1.11", "S -1.75 -1.01 -1.11", "S -1.79 3.09 1.30", "S 1.78 -3.09 1.30", "S 3.57 0.00 1.30", "S 1.79 3.09 1.30", "S -1.78 -3.09 1.30", "S -3.57 0.00 1.30"]}, {"charge": 0, "method": "HSE06", "net_spin_μB": 1, "structure": "One Br lies 0.55 Å outwards and 0.30 Å sideways from a site of S, with 3 Pt at 2.57 (×2) and 3.03 Å.", "largest_moments_μB": ["Pt 0.43", "S 0.34", "Br 0.07"], "Bader_charges_e": ["Br -0.24"], "one_electron_levels_in_the_gap_eV": {"HSE06": ["0.04: up, filled, 74% on S, 26% on Pt", "1.01: up, filled, 53% on S, 39% on Pt, 8% on Br", "2.60 (×2): up, empty, 52% on S, 40% on Pt, 8% on Br", "0.03: down, filled, 76% on S, 24% on Pt", "0.07: down, filled, 73% on S, 27% on Pt", "2.56: down, empty, 52% on S, 44% on Pt", "2.60 (×2): down, empty, 52% on S, 40% on Pt, 8% on Br"], "r²SCAN+rVV10 with spin–orbit coupling": ["0.13 (×2): filled", "1.04: filled", "1.77: empty", "1.83: empty", "1.90 (×3): empty"]}, "nearest_atoms": ["Br 0.00 0.00 1.87", "Pt -0.23 -1.93 0.18", "Pt 1.55 1.16 0.18", "Pt -2.06 1.19 0.00", "S -0.21 2.13 -1.09", "S -1.95 -0.89 -1.09", "S 1.51 -0.87 -1.04", "S 1.56 -2.97 1.35", "S 3.35 0.14 1.35", "S -3.82 0.19 1.21", "S -2.08 3.21 1.21", "S 1.51 3.24 1.32", "S -2.05 -2.93 1.32"]}, {"charge": -1, "method": "HSE06", "net_spin_μB": 2, "structure": "One Br lies 0.75 Å outwards and 0.35 Å sideways from a site of S, with 3 Pt at 2.53 and 3.02 (×2) Å.", "largest_moments_μB": ["Pt 0.45", "Pt 0.45", "S 0.32", "S 0.32", "Br 0.17"], "Bader_charges_e": ["Br -0.34"], "one_electron_levels_in_the_gap_eV": {"HSE06": ["0.06 (×2): up, filled, 70% on S, 30% on Pt", "0.13: up, filled, 73% on S, 27% on Pt", "1.17 (×2): up, filled, 50% on S, 38% on Pt, 11% on Br", "0.10 (×2): down, filled, 70% on S, 30% on Pt", "0.17: down, filled, 72% on S, 28% on Pt", "2.66: down, empty, 51% on S, 43% on Pt, 6% on Br"], "r²SCAN+rVV10 with spin–orbit coupling": ["0.05 (×2): filled", "0.12 (×2): filled", "0.24 (×2): filled", "1.17: filled", "1.26: filled", "1.93: empty"]}, "charge_correction_eV": 0.82, "nearest_atoms": ["Br 0.00 0.00 2.07", "Pt 0.00 -1.75 0.25", "Pt -1.79 1.37 0.06", "Pt 1.79 1.37 0.06", "S 1.70 -0.70 -1.03", "S -1.70 -0.70 -1.03", "S 0.00 2.32 -1.12", "S 1.82 -2.78 1.37", "S -1.83 -2.78 1.37", "S -1.79 3.42 1.21", "S 1.79 3.42 1.21", "S 3.56 0.38 1.26", "S -3.57 0.38 1.26"], "next_states_found": [{"higher_by_eV": {"HSE06": 0.01}, "net_spin_μB": 0, "structure": "One Br lies 0.76 Å outwards and 0.36 Å sideways from a site of S, with 3 Pt at 2.53 and 3.04 (×2) Å. Its moments are opposed (a broken-symmetry state), so this isn't a true gap between multiplets."}, {"higher_by_eV": {"HSE06": 0.07}, "net_spin_μB": 0, "structure": "One Br lies 0.63 Å outwards and 0.44 Å sideways from a site of S, with 2 Pt at 2.57 Å. From it, that site's other neighbours are 1 Pt at 3.17 Å. Of the host's atoms, these have drawn apart: Pt–S from 2.38 to 2.97 Å. The sheet bends by 0.2 Å across the cell."}]}], "lowest_neutral_shapes_of_the_search": [{"method": "r²SCAN+rVV10, roughly, in the small cell", "above_the_lowest_eV": 0.0, "net_spin_μB": 1, "structure": "One Br lies 0.52 Å outwards and 0.25 Å sideways from a site of S, with 3 Pt at 2.59 (×2) and 2.97 Å."}, {"method": "r²SCAN+rVV10, roughly, in the small cell", "above_the_lowest_eV": 2.31, "net_spin_μB": 1, "structure": "One Pt lies 1.34 Å along the normal and 0.27 Å sideways from a site of Pt, with 3 S at 2.24 (×2) and 2.25 Å. From it, that site's other neighbours are 2 S at 3.61 and 3.66 Å. One Br lies 0.31 Å outwards from a site of S, with 2 Pt at 2.56 Å. Those two sites are 2.38 Å apart."}], "run_times": ["r²SCAN+rVV10 single point in our DFT code (36 atoms): 13 s on 4 vCPUs (AMD EPYC).", "r²SCAN+rVV10 rough relaxations of the search, up to eight in turn, in our DFT code, 20 runs (36 atoms): 37 to 4,110 s each on 4 vCPUs (AMD EPYC, Intel Xeon).", "relaxations with a learned potential, and not DFT (36 atoms): 10 s on one shared H100.", "relaxations with the learned potential PET-MAD, and not DFT (36 atoms): 64 s on 16 vCPUs (AMD EPYC).", "r²SCAN+rVV10 single point in our DFT code, 6 runs (75 atoms): 23 to 114 s each on 16 vCPUs (AMD EPYC, Intel Xeon).", "r²SCAN+rVV10 relaxation in our DFT code, 11 runs (75 atoms): 32 to 478 s each on 16 vCPUs (AMD EPYC, Intel Xeon).", "HSE06 single point in our DFT code (75 atoms): 12 s on one H200.", "HSE06 relaxation in our DFT code, 13 runs (75 atoms): 10 to 25 s each on one H100.", "HSE06 search for a lower electronic state in our DFT code, 5 runs (75 atoms): 19 to 46 s each on one H100.", "r²SCAN+rVV10 search for a lower electronic state in our DFT code, 5 runs (75 atoms): 157 to 424 s each on 16 vCPUs (AMD EPYC, Intel Xeon).", "screened hybrid single point in our DFT code (75 atoms): 20 s on one H200.", "screened hybrid single point with a search for a lower electronic state in our DFT code, 4 runs (75 atoms): 28 to 87 s each on one H100.", "rev-vdW-DF2 single point in our DFT code (75 atoms): 12 s on 16 vCPUs (AMD EPYC).", "rev-vdW-DF2 relaxation with a search for a lower electronic state in our DFT code, 4 runs (75 atoms): 26 to 142 s each on 16 vCPUs (AMD EPYC, Intel Xeon).", "r²SCAN+rVV10 spin–orbit single point in our DFT code (75 atoms): 12 s on one H200.", "r²SCAN+rVV10 spin–orbit single point with a search for a lower electronic state in our DFT code, 4 runs (75 atoms): 19 to 26 s each on one H100."]}